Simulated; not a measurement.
{"series": "on bare monoclinic HfO₂(-111): MMe₃ dissociates at its bond to Me", "what_changes": "the central atom M", "about": "These values are gathered from the members' own records, and the series may have further members that aren't given here. A pair of members is compared in the methods that have both. The methods disagree on it if two put it in opposite orders, each by more than any stated margin, and it's otherwise too close to tell if one is within that margin. Signs are counted likewise. A percentage is null where the mean size is within the margin. Agreement between methods doesn't show that they're right.", "quantities": [{"quantity": "the barrier from the lowest earlier minimum on the surface to the saddle, in eV", "methods_and_checks": ["Plane-wave PAW DFT on slabs in VASP 6.6.1, with no zero-point terms. A learned potential proposed the structures, r²SCAN+rVV10 converged them, and any other method is a single point on those. This sort of step missed our check against measurements. Against 2 measured activation energies of water's and methanol's sticking on Si(001), with zero-point terms added, r²SCAN+rVV10 was off by 0.45 eV on average (123% of their mean size), and too low in each. On the same structures the error was 0.27 eV (74%) in HSE06-D3(BJ), 0.33 eV (92%) in rev-vdW-DF2, 0.15 eV (40%) in RPBE. An apparent activation energy of sticking is only a rough measure of the saddle's energy from the gas. No precursor was checked. These checks, and any counts of repeated searches, are from calculations in our DFT code, another code. On our DFT code's structures for 81 cases, VASP's barriers and energies differed from that code's by a mean 0.016 eV in r²SCAN+rVV10 (1.4% of their mean size), by 0.009 eV or less in HSE06-D3(BJ) and RPBE (under 1%), and by 0.031 eV in rev-vdW-DF2 (3%). In the 38 quickest of 64 cases that were repeated whole, r²SCAN+rVV10's values differed by a median 0.013 eV (1%). But three of those searches ended with another path or site, and had values up to fourfold, or 1.5 eV, apart. RPBE has no dispersion term, so can put a state that dispersion binds, as it does a large adsorbed molecule, far too high. The methods' agreement is therefore also counted without it."], "members": [{"member": "Al (monomer)", "r²SCAN+rVV10": 0.55, "HSE06-D3(BJ)": 0.53, "rev-vdW-DF2": 0.56, "RPBE": 0.78}, {"member": "Ga", "note": "Its own record lists a doubt. Its saddle is very loose, or another motion's.", "r²SCAN+rVV10": 0.46, "HSE06-D3(BJ)": 0.37, "rev-vdW-DF2": 0.37, "RPBE": 0.24}, {"member": "In", "note": "Its own record lists a doubt. Its saddle is very loose, or another motion's.", "r²SCAN+rVV10": 0.29, "HSE06-D3(BJ)": 0.23, "rev-vdW-DF2": 0.2, "RPBE": 0.09}], "agreement": {"margin": 0.03, "all methods but RPBE": {"on_each_member's_sign": {"agree": 3, "disagree": 0}, "on_each_pair's_order": {"agree": 3, "disagree": 0}}, "all methods": {"on_each_member's_sign": {"agree": 3, "disagree": 0}, "on_each_pair's_order": {"agree": 3, "disagree": 0}}, "HSE06-D3(BJ) against r²SCAN+rVV10": {"on_each_member's_sign": {"agree": 3, "disagree": 0}, "on_each_pair's_order": {"agree": 3, "disagree": 0}, "mean_difference": -0.0567, "mean_absolute_difference_as_percent_of_the_mean_size": 13.1, "mean_absolute_difference_in_changes_between_members_as_percent_of_their_mean_size": 26.9}, "rev-vdW-DF2 against r²SCAN+rVV10": {"on_each_member's_sign": {"agree": 3, "disagree": 0}, "on_each_pair's_order": {"agree": 3, "disagree": 0}, "mean_difference": -0.0567, "mean_absolute_difference_as_percent_of_the_mean_size": 14.6, "mean_absolute_difference_in_changes_between_members_as_percent_of_their_mean_size": 38.5}, "RPBE against r²SCAN+rVV10": {"on_each_member's_sign": {"agree": 3, "disagree": 0}, "on_each_pair's_order": {"agree": 3, "disagree": 0}, "mean_difference": -0.0633, "mean_absolute_difference_as_percent_of_the_mean_size": 50.0, "mean_absolute_difference_in_changes_between_members_as_percent_of_their_mean_size": 173.1}}}, {"quantity": "the largest rise on the whole way from the reactants to the products, any desorption included, in eV", "methods_and_checks": ["Plane-wave PAW DFT on slabs in VASP 6.6.1, with no zero-point terms. A learned potential proposed the structures, r²SCAN+rVV10 converged them, and any other method is a single point on those. This sort of step missed our check against measurements. Against 2 measured activation energies of water's and methanol's sticking on Si(001), with zero-point terms added, r²SCAN+rVV10 was off by 0.45 eV on average (123% of their mean size), and too low in each. On the same structures the error was 0.27 eV (74%) in HSE06-D3(BJ), 0.33 eV (92%) in rev-vdW-DF2, 0.15 eV (40%) in RPBE. An apparent activation energy of sticking is only a rough measure of the saddle's energy from the gas. No precursor was checked. These checks, and any counts of repeated searches, are from calculations in our DFT code, another code. On our DFT code's structures for 81 cases, VASP's barriers and energies differed from that code's by a mean 0.016 eV in r²SCAN+rVV10 (1.4% of their mean size), by 0.009 eV or less in HSE06-D3(BJ) and RPBE (under 1%), and by 0.031 eV in rev-vdW-DF2 (3%). In the 38 quickest of 64 cases that were repeated whole, r²SCAN+rVV10's values differed by a median 0.013 eV (1%). But three of those searches ended with another path or site, and had values up to fourfold, or 1.5 eV, apart. RPBE has no dispersion term, so can put a state that dispersion binds, as it does a large adsorbed molecule, far too high. The methods' agreement is therefore also counted without it."], "members": [{"member": "Al (monomer)", "r²SCAN+rVV10": 0.55, "HSE06-D3(BJ)": 0.53, "rev-vdW-DF2": 0.56, "RPBE": 0.78}, {"member": "Ga", "note": "Its own record lists a doubt. Its saddle is very loose, or another motion's.", "r²SCAN+rVV10": 0.46, "HSE06-D3(BJ)": 0.37, "rev-vdW-DF2": 0.37, "RPBE": 0.24}, {"member": "In", "note": "Its own record lists a doubt. Its saddle is very loose, or another motion's.", "r²SCAN+rVV10": 0.29, "HSE06-D3(BJ)": 0.23, "rev-vdW-DF2": 0.2, "RPBE": 0.09}], "agreement": {"margin": 0.03, "all methods but RPBE": {"on_each_member's_sign": {"agree": 3, "disagree": 0}, "on_each_pair's_order": {"agree": 3, "disagree": 0}}, "all methods": {"on_each_member's_sign": {"agree": 3, "disagree": 0}, "on_each_pair's_order": {"agree": 3, "disagree": 0}}, "HSE06-D3(BJ) against r²SCAN+rVV10": {"on_each_member's_sign": {"agree": 3, "disagree": 0}, "on_each_pair's_order": {"agree": 3, "disagree": 0}, "mean_difference": -0.0567, "mean_absolute_difference_as_percent_of_the_mean_size": 13.1, "mean_absolute_difference_in_changes_between_members_as_percent_of_their_mean_size": 26.9}, "rev-vdW-DF2 against r²SCAN+rVV10": {"on_each_member's_sign": {"agree": 3, "disagree": 0}, "on_each_pair's_order": {"agree": 3, "disagree": 0}, "mean_difference": -0.0567, "mean_absolute_difference_as_percent_of_the_mean_size": 14.6, "mean_absolute_difference_in_changes_between_members_as_percent_of_their_mean_size": 38.5}, "RPBE against r²SCAN+rVV10": {"on_each_member's_sign": {"agree": 3, "disagree": 0}, "on_each_pair's_order": {"agree": 3, "disagree": 0}, "mean_difference": -0.0633, "mean_absolute_difference_as_percent_of_the_mean_size": 50.0, "mean_absolute_difference_in_changes_between_members_as_percent_of_their_mean_size": 173.1}}}, {"quantity": "the saddle's energy from the gas, in eV", "methods_and_checks": ["Plane-wave PAW DFT on slabs in VASP 6.6.1, with no zero-point terms. A learned potential proposed the structures, r²SCAN+rVV10 converged them, and any other method is a single point on those. This sort of step missed our check against measurements. Against 2 measured activation energies of water's and methanol's sticking on Si(001), with zero-point terms added, r²SCAN+rVV10 was off by 0.45 eV on average (123% of their mean size), and too low in each. On the same structures the error was 0.27 eV (74%) in HSE06-D3(BJ), 0.33 eV (92%) in rev-vdW-DF2, 0.15 eV (40%) in RPBE. An apparent activation energy of sticking is only a rough measure of the saddle's energy from the gas. No precursor was checked. These checks, and any counts of repeated searches, are from calculations in our DFT code, another code. On our DFT code's structures for 81 cases, VASP's barriers and energies differed from that code's by a mean 0.016 eV in r²SCAN+rVV10 (1.4% of their mean size), by 0.009 eV or less in HSE06-D3(BJ) and RPBE (under 1%), and by 0.031 eV in rev-vdW-DF2 (3%). In the 38 quickest of 64 cases that were repeated whole, r²SCAN+rVV10's values differed by a median 0.013 eV (1%). But three of those searches ended with another path or site, and had values up to fourfold, or 1.5 eV, apart. RPBE has no dispersion term, so can put a state that dispersion binds, as it does a large adsorbed molecule, far too high. The methods' agreement is therefore also counted without it."], "members": [{"member": "Al (monomer)", "r²SCAN+rVV10": -1.88, "HSE06-D3(BJ)": -1.96, "rev-vdW-DF2": -1.49, "RPBE": -0.08}, {"member": "Ga", "note": "Its own record lists a doubt. Its saddle is very loose, or another motion's.", "r²SCAN+rVV10": -1.17, "HSE06-D3(BJ)": -1.3, "rev-vdW-DF2": -0.9, "RPBE": 0.18}, {"member": "In", "note": "Its own record lists a doubt. Its saddle is very loose, or another motion's.", "r²SCAN+rVV10": -1.3, "HSE06-D3(BJ)": -1.42, "rev-vdW-DF2": -1.03, "RPBE": 0.09}], "agreement": {"margin": 0.03, "all methods but RPBE": {"on_each_member's_sign": {"agree": 3, "disagree": 0}, "on_each_pair's_order": {"agree": 3, "disagree": 0}}, "all methods": {"on_each_member's_sign": {"agree": 1, "disagree": 2}, "on_each_pair's_order": {"agree": 3, "disagree": 0}}, "HSE06-D3(BJ) against r²SCAN+rVV10": {"on_each_member's_sign": {"agree": 3, "disagree": 0}, "on_each_pair's_order": {"agree": 3, "disagree": 0}, "mean_difference": -0.11, "mean_absolute_difference_as_percent_of_the_mean_size": 7.6, "mean_absolute_difference_in_changes_between_members_as_percent_of_their_mean_size": 7.0}, "rev-vdW-DF2 against r²SCAN+rVV10": {"on_each_member's_sign": {"agree": 3, "disagree": 0}, "on_each_pair's_order": {"agree": 3, "disagree": 0}, "mean_difference": 0.31, "mean_absolute_difference_as_percent_of_the_mean_size": 21.4, "mean_absolute_difference_in_changes_between_members_as_percent_of_their_mean_size": 16.9}, "RPBE against r²SCAN+rVV10": {"on_each_member's_sign": {"agree": 1, "disagree": 2}, "on_each_pair's_order": {"agree": 3, "disagree": 0}, "mean_difference": 1.51, "mean_absolute_difference_as_percent_of_the_mean_size": 104.4, "mean_absolute_difference_in_changes_between_members_as_percent_of_their_mean_size": 63.4}}}, {"quantity": "the adsorption energy, in eV", "methods_and_checks": ["Plane-wave PAW DFT on slabs in VASP 6.6.1, with no zero-point terms. A learned potential proposed the structures, r²SCAN+rVV10 converged them, and any other method is a single point on those. This sort of step missed our check against measurements. Against 2 measured activation energies of water's and methanol's sticking on Si(001), with zero-point terms added, r²SCAN+rVV10 was off by 0.45 eV on average (123% of their mean size), and too low in each. On the same structures the error was 0.27 eV (74%) in HSE06-D3(BJ), 0.33 eV (92%) in rev-vdW-DF2, 0.15 eV (40%) in RPBE. An apparent activation energy of sticking is only a rough measure of the saddle's energy from the gas. No precursor was checked. These checks, and any counts of repeated searches, are from calculations in our DFT code, another code. On our DFT code's structures for 81 cases, VASP's barriers and energies differed from that code's by a mean 0.016 eV in r²SCAN+rVV10 (1.4% of their mean size), by 0.009 eV or less in HSE06-D3(BJ) and RPBE (under 1%), and by 0.031 eV in rev-vdW-DF2 (3%). In the 38 quickest of 64 cases that were repeated whole, r²SCAN+rVV10's values differed by a median 0.013 eV (1%). But three of those searches ended with another path or site, and had values up to fourfold, or 1.5 eV, apart. RPBE has no dispersion term, so can put a state that dispersion binds, as it does a large adsorbed molecule, far too high. The methods' agreement is therefore also counted without it."], "members": [{"member": "Al (monomer)", "r²SCAN+rVV10": -2.43, "HSE06-D3(BJ)": -2.49, "rev-vdW-DF2": -2.05, "RPBE": -0.86}, {"member": "Ga", "note": "Its own record lists a doubt.", "r²SCAN+rVV10": -1.63, "HSE06-D3(BJ)": -1.67, "rev-vdW-DF2": -1.27, "RPBE": -0.06}, {"member": "In", "note": "Its own record lists a doubt.", "r²SCAN+rVV10": -1.59, "HSE06-D3(BJ)": -1.65, "rev-vdW-DF2": -1.23, "RPBE": 0.0}], "agreement": {"margin": 0.03, "all methods but RPBE": {"on_each_member's_sign": {"agree": 3, "disagree": 0}, "on_each_pair's_order": {"agree": 2, "disagree": 0, "too_close_to_tell": 1}}, "all methods": {"on_each_member's_sign": {"agree": 2, "disagree": 0, "too_close_to_tell": 1}, "on_each_pair's_order": {"agree": 2, "disagree": 0, "too_close_to_tell": 1}}, "HSE06-D3(BJ) against r²SCAN+rVV10": {"on_each_member's_sign": {"agree": 3, "disagree": 0}, "on_each_pair's_order": {"agree": 2, "disagree": 0, "too_close_to_tell": 1}, "mean_difference": -0.0533, "mean_absolute_difference_as_percent_of_the_mean_size": 2.8, "mean_absolute_difference_in_changes_between_members_as_percent_of_their_mean_size": 2.4}, "rev-vdW-DF2 against r²SCAN+rVV10": {"on_each_member's_sign": {"agree": 3, "disagree": 0}, "on_each_pair's_order": {"agree": 3, "disagree": 0}, "mean_difference": 0.367, "mean_absolute_difference_as_percent_of_the_mean_size": 19.5, "mean_absolute_difference_in_changes_between_members_as_percent_of_their_mean_size": 2.4}, "RPBE against r²SCAN+rVV10": {"on_each_member's_sign": {"agree": 2, "disagree": 0, "too_close_to_tell": 1}, "on_each_pair's_order": {"agree": 3, "disagree": 0}, "mean_difference": 1.58, "mean_absolute_difference_as_percent_of_the_mean_size": 83.7, "mean_absolute_difference_in_changes_between_members_as_percent_of_their_mean_size": 2.4}}}, {"quantity": "the reaction energy, in eV", "methods_and_checks": ["Plane-wave PAW DFT on slabs in VASP 6.6.1, with no zero-point terms. A learned potential proposed the structures, r²SCAN+rVV10 converged them, and any other method is a single point on those. This sort of step missed our check against measurements. Against 2 measured activation energies of water's and methanol's sticking on Si(001), with zero-point terms added, r²SCAN+rVV10 was off by 0.45 eV on average (123% of their mean size), and too low in each. On the same structures the error was 0.27 eV (74%) in HSE06-D3(BJ), 0.33 eV (92%) in rev-vdW-DF2, 0.15 eV (40%) in RPBE. An apparent activation energy of sticking is only a rough measure of the saddle's energy from the gas. No precursor was checked. These checks, and any counts of repeated searches, are from calculations in our DFT code, another code. On our DFT code's structures for 81 cases, VASP's barriers and energies differed from that code's by a mean 0.016 eV in r²SCAN+rVV10 (1.4% of their mean size), by 0.009 eV or less in HSE06-D3(BJ) and RPBE (under 1%), and by 0.031 eV in rev-vdW-DF2 (3%). In the 38 quickest of 64 cases that were repeated whole, r²SCAN+rVV10's values differed by a median 0.013 eV (1%). But three of those searches ended with another path or site, and had values up to fourfold, or 1.5 eV, apart. RPBE has no dispersion term, so can put a state that dispersion binds, as it does a large adsorbed molecule, far too high. The methods' agreement is therefore also counted without it."], "members": [{"member": "Al (monomer)", "r²SCAN+rVV10": -2.22, "HSE06-D3(BJ)": -2.32, "rev-vdW-DF2": -1.78, "RPBE": -0.31}, {"member": "Ga", "note": "Its own record lists a doubt.", "r²SCAN+rVV10": -1.28, "HSE06-D3(BJ)": -1.4, "rev-vdW-DF2": -0.97, "RPBE": 0.2}, {"member": "In", "note": "Its own record lists a doubt.", "r²SCAN+rVV10": -1.4, "HSE06-D3(BJ)": -1.52, "rev-vdW-DF2": -1.1, "RPBE": 0.09}], "agreement": {"margin": 0.03, "all methods but RPBE": {"on_each_member's_sign": {"agree": 3, "disagree": 0}, "on_each_pair's_order": {"agree": 3, "disagree": 0}}, "all methods": {"on_each_member's_sign": {"agree": 1, "disagree": 2}, "on_each_pair's_order": {"agree": 3, "disagree": 0}}, "HSE06-D3(BJ) against r²SCAN+rVV10": {"on_each_member's_sign": {"agree": 3, "disagree": 0}, "on_each_pair's_order": {"agree": 3, "disagree": 0}, "mean_difference": -0.113, "mean_absolute_difference_as_percent_of_the_mean_size": 6.9, "mean_absolute_difference_in_changes_between_members_as_percent_of_their_mean_size": 2.1}, "rev-vdW-DF2 against r²SCAN+rVV10": {"on_each_member's_sign": {"agree": 3, "disagree": 0}, "on_each_pair's_order": {"agree": 3, "disagree": 0}, "mean_difference": 0.35, "mean_absolute_difference_as_percent_of_the_mean_size": 21.4, "mean_absolute_difference_in_changes_between_members_as_percent_of_their_mean_size": 14.9}, "RPBE against r²SCAN+rVV10": {"on_each_member's_sign": {"agree": 1, "disagree": 2}, "on_each_pair's_order": {"agree": 3, "disagree": 0}, "mean_difference": 1.63, "mean_absolute_difference_as_percent_of_the_mean_size": 99.6, "mean_absolute_difference_in_changes_between_members_as_percent_of_their_mean_size": 45.7}}}]}